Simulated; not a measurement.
{"formula": "TmV6Sn6", "space_group": "P6/mmm", "property": "electric field gradients and quadrupole couplings", "method": {"name": "r²SCAN", "program": "our DFT code", "known_error": "In our tests on 74 crystals, 83 quadrupole couplings of various elements lay typically 10% from the measured ones, and within 25% four times in five, though small ones can be far off."}, "notes": ["The gradients are for atoms at rest. Vzz is the tensor's principal value of largest size. A coupling is the size of eQVzz/h, for the isotope's tabulated quadrupole moment Q (Stone, IAEA, INDC(NDS)-0833, 2021). A site's number counts its element's sites in the structure's order.", "Spin–orbit coupling is left out, which can move the gradients at and beside Sn. In our tests it moved some heavy elements' by next to nothing, and Bi's in Bi₂Se₃ by over half.", "In our tests on five metals of lanthanides with 4f in the core, each relaxed in both codes, our DFT code's and VASP's gradients at atoms other than the lanthanide and Pt differed by up to a quarter, and small ones and their asymmetries by more.", "Any hyperfine field from the 4f moments of Tm is left out.", "The remaining notes are on the crystal's structure and ground state.", "Tm is calculated as trivalent, with its 4f electrons held in the core, so their moment and levels are left out. Its PAW file is pslibrary's, regenerated with an added f projector that was set by agreement with VASP.", "The ground state's values with spin–orbit coupling are our DFT code's without it, plus the changes that VASP finds in r²SCAN, since our DFT code can't add it with our PAW files that hold 4f electrons in the core."], "caution": "Some of these results are doubtful; see the notes after them.", "values": {"sites": {"Tm": {"Vzz_1e21_V_per_m2": null}, "V": {"Vzz_1e21_V_per_m2": -6.05, "asymmetry": 0.94, "Vzz_axis": "at right angles to c", "isotope": "51V", "quadrupole_coupling_size_MHz": 7.6, "highest_NQR_line_MHz": 1.47}, "Sn1": {"Vzz_1e21_V_per_m2": -19.2, "asymmetry": 0.0}, "Sn2": {"Vzz_1e21_V_per_m2": -25.8, "asymmetry": 0.0}, "Sn3": {"Vzz_1e21_V_per_m2": 13.6, "asymmetry": 0.0}}}, "structure": {"cell": {"a": 5.462, "c": 9.206}, "sites": [["Tm", "1a", 0, 0, 0], ["V", "6i", 0.5, 0, 0.2481], ["Sn", "2c", "1/3", "2/3", 0], ["Sn", "2d", "1/3", "2/3", 0.5], ["Sn", "2e", 0, 0, 0.3275]], "relaxed_in": "r²SCAN", "starting_structure": "a calculated one from the Open Quantum Materials Database"}, "ground_state": {"method": "r²SCAN", "program": "our DFT code", "energy_above_hull_meV_per_atom": 0, "magnetic_order_without_4f_moments": "none"}, "notes_on_the_results": {"notes": ["In 10²¹ V/m², Vzz comes out as −4.04 (asymmetry 0.00) at Tm. That isn't given as a value, since the 4f electrons are frozen as a round shell, which leaves out their own gradient.", "By Löwdin's projections, V's d orbitals hold 4.01 electrons, and dxy + dx²−y² − (dxz + dyz)/2 − dz² is −0.17, with z along the axis of Vzz. These counts move charge from anions to cations, so they compare only between sites with like neighbours, and to about 0.03 electron. A positive imbalance makes Vzz more positive, but uneven p orbitals, which aren't counted, often outweigh it.", "At Sn1, Sn2 and Sn3, a coarser mesh of k-points may change the gradient by up to a quarter, or by 0.04 × 10²¹ V/m² where it is small.", "Where the asymmetry is near 1, Vzz's sign and axis say little."]}, "run_times": {"this_property": ["Our DFT code, r²SCAN single point with electric field gradients (13 atoms, 1,008 k-points): 14 s on 16 vCPUs (AMD EPYC).", "Our DFT code, r²SCAN single point with electric field gradients (13 atoms, 486 k-points): 27 s on 4 vCPUs (AMD EPYC).", "Our DFT code, r²SCAN single point (13 atoms, 486 k-points): 31 s on 4 vCPUs (AMD EPYC).", "Together these used 7.6 vCPU-minutes."]}}